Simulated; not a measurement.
{"formula": "ZrNb2Al4", "space_group": "I4/mmm", "property": "Bader charges", "method": {"name": "r²SCAN, with Bader's analysis of the density", "program": "our DFT code", "known_error": "In our tests on over 100 crystals, our DFT code's and VASP's mean charges of an element differed by 0.01 e in the median, and by about 0.3 e at most, in perchlorates, where our DFT code's match a calculation with all the electrons."}, "notes": ["A Bader charge is not an oxidation state: in a salt it's usually smaller, and in an alloy it also counts how the atoms share the space.", "Our own script averages the atoms' charges, and gives any maximum of the density on a bond between two like atoms of a non-metal or metalloid to those atoms.", "Electrons between the atoms, as in an electride, count as an atom's unless the density has a maximum there."], "structure": {"cell": {"a": 6.738, "c": 5.415}, "sites": [["Zr", "2a", 0, 0, 0], ["Nb", "4d", 0, 0.5, 0.25], ["Al", "8h", 0.3047, 0.3047, 0]], "relaxed_in": "r²SCAN", "starting_structure": "a calculated one from the Alexandria database"}, "values": {"mean_charges_e": {"Zr": 1.34, "Nb": 0.06, "Al": -0.36}, "mean_basin_volumes_Å3": {"Zr": 16.7, "Nb": 18.4, "Al": 17.3}}, "ground_state": {"method": "r²SCAN", "program": "our DFT code", "energy_above_hull_meV_per_atom": 22, "magnetic_order": "none"}, "run_times": {"this_property": ["Our DFT code, r²SCAN single point with Bader charges (7 atoms, 9×9×9 k-mesh): 25 s on 4 vCPUs (AMD EPYC)."]}}